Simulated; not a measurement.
{"formula": "HfNiIrGa", "space_group": "I-4m2", "property": "Mössbauer parameters", "of": {"nucleus": "193Ir"}, "method": {"name": "r²SCAN", "program": "dft", "known_error": "These runs use's own PAW data, which differ from the ground state's."}, "notes": ["Spin–orbit coupling is left out, which can move the gradients at and beside Hf and Ir. In our tests it moved some heavy elements' by next to nothing, and Bi's in Bi₂Se₃ by over half."], "values": {"sites": {"Ir": {"isomer_shift_mm_per_s": 0.55, "quadrupole_splitting_mm_per_s": -1.87, "Vzz_1e21_V_per_m2": -12.1, "asymmetry": 0, "Vzz_axis": "along c"}}}, "structure": {"cell": {"a": 4.023, "c": 7.292}, "sites": [["Hf", "2a", 0, 0, 0], ["Ni", "2c", 0, 0.5, 0.25], ["Ir", "2d", 0, 0.5, 0.75], ["Ga", "2b", 0, 0, 0.5]], "relaxed_in": "r²SCAN", "starting_structure": "a calculated one from the Alexandria database"}, "ground_state": {"method": "r²SCAN", "program": "dft", "energy_above_hull_meV_per_atom": 55, "magnetic_order": "none"}, "notes_on_the_results": {"notes": ["The parameters are for atoms at rest. Velocities are for the γ ray of 73 keV. The splitting has the sign of eQVzz, for the ground level's tabulated quadrupole moment Q of +751 mb (Stone, IAEA, INDC(NDS)-0833, 2021).", "By Löwdin's projections in the DFT code, Ir's d orbitals hold 8.04 electrons, and dxy + dx²−y² − (dxz + dyz)/2 − dz² is 0.00, with z along the axis of Vzz. These counts move charge from anions to cations, so they compare only between sites with like neighbours, and to about 0.03 electron. A positive imbalance makes Vzz more positive, but uneven p orbitals, which aren't counted, often outweigh it.", "The isomer shift is against Ir metal, from the density at the nucleus by a straight line that is fitted to the measured shifts of 7 sites. So few sites make the known error itself unsure, and five of them are complex ions, which we calculated in salts of our own choice."]}, "run_times": {"this_property": ["r²SCAN single point with electric field gradients (4 atoms, 18,000 k-points): 2.2 min on 4 vCPUs (Intel Xeon).", "r²SCAN single point with electric field gradients on a coarser k-mesh as a check (4 atoms, 6,400 k-points): 52 s on 4 vCPUs (Intel Xeon).", "r²SCAN single point (4 atoms, 3,456 k-points): 53 s on 4 vCPUs (AMD EPYC).", "Together these used 16 vCPU-minutes."]}}